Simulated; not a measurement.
{"formula": "Mo2MnSnN", "space_group": "P4/mmm", "property": "electric field gradients and quadrupole couplings", "method": {"name": "r²SCAN", "program": "dft", "known_error": "In our tests on 74 crystals, none a known magnet or with a U, 83 quadrupole couplings lay typically 10% from the measured ones, but small ones can be far off, and in four salts with nearly degenerate d orbitals Fe's Mössbauer splittings were mostly 1.6 to 3 times too large."}, "notes": ["The gradients are for atoms at rest. Vzz is the tensor's principal value of largest size. A coupling is the size of eQVzz/h, for the isotope's tabulated quadrupole moment Q (Stone, IAEA, INDC(NDS)-0833, 2021).", "Spin–orbit coupling is left out, which can move the gradients at and beside Sn. In our tests it moved some heavy elements' by next to nothing, and Bi's in Bi₂Se₃ by over half.", "The gradients are those of the magnetic state, whose order, uneven filling of the orbitals or slight distortion can give a site a gradient or an asymmetry that the structure's symmetry forbids. Where it makes a site's atoms differ, the largest is given. An NQR line leaves out the hyperfine field of that order, which would split it.", "The remaining notes are on the crystal's structure and ground state.", "r²SCAN can give a metal moments that are too large, or that the real one lacks, and can choose the wrong order."], "caution": "Some of these results are doubtful; see the notes after them.", "values": {"sites": {"Mo": {"Vzz_1e21_V_per_m2": -11.5, "asymmetry": 1.0, "isotope": "95Mo", "quadrupole_coupling_size_MHz": 6.14, "highest_NQR_line_MHz": 1.63}, "Mn": {"Vzz_1e21_V_per_m2": -6.42, "asymmetry": 0.0, "Vzz_axis": "along c (towards a neighbouring N)", "isotope": "55Mn", "quadrupole_coupling_size_MHz": 51.2, "highest_NQR_line_MHz": 15.4}, "Sn": {"Vzz_1e21_V_per_m2": -5.48, "asymmetry": 0.0}, "N": {"Vzz_1e21_V_per_m2": 1.18, "asymmetry": 0.0, "isotope": "14N", "quadrupole_coupling_size_MHz": 0.585, "highest_NQR_line_MHz": 0.438}}}, "structure": {"cell": {"a": 4.208, "c": 3.961}, "sites": [["Mo", "2e", 0, 0.5, 0.5], ["Mn", "1a", 0, 0, 0], ["Sn", "1c", 0.5, 0.5, 0], ["N", "1b", 0, 0, 0.5]], "relaxed_in": "r²SCAN", "starting_structure": "a calculated one from the Alexandria database"}, "ground_state": {"method": "r²SCAN", "program": "dft", "energy_above_hull_meV_per_atom": 128, "magnetic_order": "ferromagnetic"}, "notes_on_the_results": {"notes": ["By Löwdin's projections, Mn's d orbitals hold 5.66 electrons, and dxy + dx²−y² − (dxz + dyz)/2 − dz² is +0.04, with z along the axis of Vzz. These counts move charge from anions to cations, so they compare only between sites with like neighbours, and to about 0.03 electron. A positive imbalance makes Vzz more positive, but uneven p orbitals, which aren't counted, often outweigh it.", "At Mo, Sn and N, a coarser mesh of k-points may change the gradient by up to a quarter, or by 0.04 × 10²¹ V/m² where it is small.", "Where the asymmetry is near 1, Vzz's sign and axis say little."]}, "run_times": {"this_property": ["r²SCAN single point with electric field gradients (5 atoms, 5,488 k-points, spin-polarised): 37 s on 16 vCPUs (Intel Xeon).", "r²SCAN single point with electric field gradients (5 atoms, 2,592 k-points, spin-polarised): 2.4 min on 4 vCPUs (Intel Xeon).", "r²SCAN single point (5 atoms, 1,458 k-points, spin-polarised): 89 s on 4 vCPUs (Intel Xeon).", "Together these used 25 vCPU-minutes."]}}